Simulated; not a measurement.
{"material": "amorphous B₆₁C₂₇N₁₂ at 1.921 g/cm³", "family": "covalent amorphous films", "design": {"base": "B", "second": "C", "second_percent": 27, "third": "N", "third_percent": 12, "fourth": null, "fourth_percent": 0, "packing": 65}, "nominal_atomic_percent": {"B": 61.0, "C": 27.0, "N": 12.0}, "method": "Learned potentials (NEPs) cooled 6 melts of about 100 atoms (starting temperature 3300 to 3700 K) at 7.1 to 33 K/ps, at the design's density. Of several coolings of each, the amorphous one of lowest energy was annealed by the learned potential PET-MAD. The amorphous ones were 6 from NEP89. r²SCAN+rVV10 then relaxed each glass's atoms at 0 K. Springs hindered gas molecules from forming while it was hot, and where there is Si they also hinder any O from bonding to C or H. The density is an input. So fast a quench leaves far more dangling bonds than a real film has, and the composition may really crystallise or unmix. VASP then calculated the cells in r²SCAN+rVV10 at one k-point, without spin. A cell counts as relaxed if no force is over 0.15 eV/Å. A learned potential proposes how the ions follow a strain or a field, and directions in which it slides are pinned. That can leave one cell's modulus a fifth too high. The moduli are Voigt's averages, an upper bound. Neighbours are counted within 0.4 Å of the sum of their covalent radii but not across four-membered rings, and their means are over the atoms other than hydrogen. The mean bond length averages each kind of bond's median, and leaves out bonds to hydrogen. The formation energy is from the elements' crystals and molecules, whose runs had their own cutoff and k-meshes, with no correction. The electrons' responses are plain r²SCAN's. The spectrum is of independent electrons on a finer mesh, with the empty bands raised by HSE06's shift. The index is at 633 nm, from ε∞ in a finite field, with that spectrum's dispersion. A defect's absorption can pull a cell's index below √ε∞.", "check_against_measurements": {"summary": "Against measurements on deposited films, at their measured densities, this method's mean error, and its root-mean-square error in a change, were: Young's modulus 15% high and 31% (9 cases, and 4 with no value); index 31% high and 76% (10 cases, and 7 with no value); dielectric constant κ 4% low and 23% (13 cases, and 1 with no value). Over amorphous materials of all sorts, they were 1% high and 2% for 50 bond lengths, and 1% high and 13% for 53 coordination numbers. The index did no better than predicting no change. No formation energy or thermal conductivity was compared.", "properties": {"Young's modulus": {"bar": "missed, with an error in a change of 31%, against a bar of 22% and 143% for predicting no change", "least_change_taken_as_resolved": "37%"}, "dielectric constant κ": {"bar": "missed, with an error in a change of 23%, against a bar of 15% and 40% for predicting no change", "least_change_taken_as_resolved": "27%"}, "mean bond length": {"bar": "missed, with an error in a change of 2.7% among films, against a bar of 2% and 22% for predicting no change", "least_change_taken_as_resolved": "4%"}, "mean coordination number": {"bar": "missed, with an error in a change of 13% (15% among films), against a bar of 10% and 69% for predicting no change", "least_change_taken_as_resolved": "17%"}}, "failed": {"refractive index": "an error in a change of 76%, against a bar of 3.5% and 18% for predicting no change"}}, "caution": "Some of these results are doubtful; see the notes after them.", "density_g_per_cm3": {"mean": 1.921, "standard_error": 0.0, "cells": 6}, "youngs_modulus_gpa": {"mean": 186.764, "standard_error": 4.888, "cells": 6}, "refractive_index": {"mean": 2.653, "standard_error": 0.042, "cells": 3}, "static_dielectric_constant": {"mean": 12.062, "standard_error": 1.6, "cells": 3}, "mean_coordination": {"mean": 3.703, "standard_error": 0.042, "cells": 6}, "mean_bond_length_angstrom": {"mean": 1.618, "standard_error": 0.006, "cells": 6}, "formation_energy_ev_per_atom": {"mean": 0.066, "standard_error": 0.008, "cells": 6}, "pressure_gpa": {"mean": -5.193, "standard_error": 0.855, "cells": 6}, "reuss_lower_bound_on_youngs_modulus_gpa": 166.313, "neighbours": {"B": {"B": {"number": 1.727, "median_distance_angstrom": 1.785}, "C": {"number": 1.484, "median_distance_angstrom": 1.591}, "N": {"number": 0.598, "median_distance_angstrom": 1.468}}, "C": {"B": {"number": 3.352, "median_distance_angstrom": 1.591}, "C": {"number": 0.395, "median_distance_angstrom": 1.447}}, "N": {"B": {"number": 3.042, "median_distance_angstrom": 1.468}}}, "notes_on_the_results": {"remarks": ["Cell 3 gave no response to a field. Its ε∞ was very uneven or far too large, as a level in the gap can make it, and is left out.", "Cell 1's response to a field is kept, but is doubtful. Its gap in r²SCAN is under 0.25 eV on the spectrum's finer mesh, and defect levels often inflate such a cell's ε∞, which here is 9.0.", "Where a cell's gap on that mesh is over 0.25 eV, ε∞ is 6.6, 9.8.", "HSE06's highest filled and lowest empty levels at Γ, which may be a defect's, lie 0.45, 1.42, 0.73, 1.01 eV apart in the cells. It puts the six levels on each side of the gap 0.55 eV further apart, on average, than r²SCAN does.", "The cells' own indices are 2.606, 2.748, 2.619.", "These cells' mean spectrum absorbs at the index's wavelength (α is about 100,000 cm⁻¹), so that figure is the real part."]}, "run_times": ["melt and quenches on learned NEPs in LAMMPS, and an anneal on PET-MAD-S 1.6, 6 runs (99 to 101 atoms): 5,106 to 7,591 s each on 4 vCPUs (AMD EPYC).", "r²SCAN+rVV10 relaxation in VASP, 6 runs (99 to 101 atoms): 348 to 1,433 s each on 16 vCPUs (AMD EPYC, Intel Xeon).", "r²SCAN response to a field in VASP, 4 runs (99 to 101 atoms): 980 to 2,108 s each on 16 vCPUs (AMD EPYC, Intel Xeon).", "r²SCAN response to a field in VASP (again, by damped steps, as the Born charges had missed their sum rule), with no result, 2 runs: 3,790 to 8,478 s each on 16 vCPUs (AMD EPYC).", "r²SCAN+rVV10 force constants in VASP, 4 runs (99 to 101 atoms): 415 to 826 s each on 16 vCPUs (AMD EPYC, Intel Xeon).", "r²SCAN+rVV10 elastic constants in VASP, 6 runs (99 to 101 atoms): 499 to 1,348 s each on 16 vCPUs (AMD EPYC, Intel Xeon).", "HSE06 levels in VASP, 4 runs (99 to 101 atoms): 74 to 102 s each on 16 vCPUs (AMD EPYC).", "r²SCAN optical spectrum in VASP, 4 runs (99 to 101 atoms): 174 to 448 s each on 16 vCPUs (AMD EPYC, Intel Xeon).", "r²SCAN response to a field in VASP (again, by damped steps, as the Born charges had missed their sum rule), 2 runs (101 atoms): 2,928 to 6,886 s each on 16 vCPUs (AMD EPYC)."]}